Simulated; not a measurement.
{"formula": "MgHgSi2P4", "space_group": "I-4", "property": "point defect", "of": {"defect": "La on Hg's site"}, "method": {"name": "DD-RSH-CAM supercell at one k-point, with the atoms held where r²SCAN left them after a search in PBEsol, and corrected for its size", "program": "VASP 6.6.1, with our DFT code for the band gap and the permittivities, and pydefect 0.10.1 for the correction", "known_error": "Seventeen donors' levels were 0.19 eV from measured ones on average, but the six deeper than 0.1 eV were 0.4 off and the worst 1.7."}, "notes": ["Charges from +1 to −3 were calculated, in a supercell of 48 atoms whose images lie 10.4 Å apart. There, at one mean-value k-point, away from Γ, VASP relaxed 18 defect structures with PBEsol, and then, with r²SCAN, the best at each charge that the defect held. A relaxation stops, often at its first step in the second functional, once it is predicted to gain under 4 meV more in the first or 8 meV in the second, and that gain is counted. One that runs out of steps may have up to 50 meV left. The size correction (after Kumagai and Oba) uses a static permittivity of 12.2 to 13.0 by axis.", "Only the nearest neighbours are listed, so longer bonds may be left out.", "The remaining notes are on the crystal's structure and ground state.", "The gap in r²SCAN is typically 20 to 30% too narrow, by our tests."], "caution": "Some of these results are doubtful; see the notes after them.", "structure": {"cell": {"a": 5.675, "c": 10.427}, "sites": [["Mg", "2a", 0, 0, 0], ["Hg", "2c", 0, 0.5, 0.25], ["Si", "2b", 0, 0, 0.5], ["Si", "2d", 0, 0.5, 0.75], ["P", "8g", 0.2064, 0.7467, 0.6231]], "relaxed_in": "r²SCAN", "starting_structure": "a calculated one from the Open Quantum Materials Database"}, "values": {"host_band_gap_eV": 2.23, "stable_charges": null, "transition_levels": [{"charges": "+1/0", "above_valence_band_eV": null, "below_conduction_band_eV": null}]}, "ground_state": {"method": "r²SCAN", "program": "our DFT code", "energy_above_hull_meV_per_atom": 0, "magnetic_order": "none"}, "notes_on_the_results": {"notes": ["VASP then ran DD-RSH-CAM on three of the defect's structures and on the perfect cell, with the atoms held. Those are the states that were stable in r²SCAN or might become so, with any other spin that lay lowest in PBEsol but that neither of the two could hold, and the hybrid hasn't tested any other charge. The valence-band top is the perfect cell's highest level, moved by r²SCAN's step from its k-point to the true top, and the gap of 2.2 eV is DD-RSH-CAM's by our DFT code. These values leave out spin–orbit coupling, which hardly changes the ground state's gap. DD-RSH-CAM's share of exact exchange falls from 100% at short range to 10% at long range, which is the inverse of the crystal's electronic permittivity, and is half way between at 0.4 Å.", "The study in r²SCAN has these doubts. At a charge of 0 the electron settles on La, whose empty 4f levels r²SCAN puts too low, so that charge's energy and levels aren't settled. The hybrid ran only on its structures, so a level beside a charge of 0 isn't settled here either.", "As the Fermi level rises through the gap, the defect's charge seems to go from +1 to 0. (+1/0) isn't settled, and came out 1.98 eV above the valence-band top and 0.25 eV below the conduction-band bottom. No negative state was found to be stable in the gap (though the crossing (0/−1) lies only 0.02 eV inside the conduction band).", "Counting from the valence-band top, the study from r²SCAN's energies, in HSE06's gap of 2.2 eV, has (+1/0) at 1.97 eV. That puts (+1/0) 0.22 eV below HSE06's conduction-band bottom. Not all of that study's levels are settled.", "At a charge of +1, it has 4 P at 2.82 Å, where Hg had 4 P at 2.57 Å. At a charge of 0, with one unpaired electron and 50% of the atoms' spin on one La, it has 4 P at 2.77 to 2.87 Å, where Hg had 4 P at 2.57 Å, and lies 0.6 Å off the site.", "Where La has a partly filled d or f shell, its levels are less sure, since its structures and spins come from semilocal functionals, and a hybrid too can misplace such a shell. At a charge of −1 the extra electrons spread widely from each of the search's usual starting structures that settled in PBEsol, whose conduction band lies too low. So three distorted starting structures were relaxed again at a k-point where that band lies 0.26 eV higher. The lowest structure that kept those electrons localised wasn't the best at that charge back at the usual k-point. A DX centre isn't ruled out."]}, "run_times": {"this_property": ["Our DFT code, r²SCAN DFPT permittivity and Born charges with their ground state (8 atoms, 5×5×5 k-mesh, further k-points of its own for the field's response): 16 s on 16 vCPUs (AMD EPYC).", "Our DFT code, RPA@r²SCAN dielectric matrix at one q-point with its ground state (8 atoms, 4 k-points, 700 empty bands, 150 eV screening cutoff): 11 s on 16 vCPUs (AMD EPYC).", "Our DFT code, DD-RSH-CAM single point (8 atoms, 4×4×4 k-mesh): 30 s on 16 vCPUs (AMD EPYC).", "Our DFT code, DD-RSH-CAM's screened stand-in single point with band energies (8 atoms, 4×4×4 k-mesh, bands at 6 k-points): 62 s on 16 vCPUs (AMD EPYC).", "Our DFT code, r²SCAN single point (8 atoms, 4×4×4 k-mesh): 7 s on 4 vCPUs (AMD EPYC).", "Our DFT code, HSE06 single point with band energies (8 atoms, 4×4×4 k-mesh, bands at 6 k-points): 59 s on 16 vCPUs (AMD EPYC).", "Our DFT code, r²SCAN single point with band energies (8 atoms, 5×5×5 k-mesh, bands at 4 k-points): 7 s on 4 vCPUs (AMD EPYC).", "Our DFT code, r²SCAN DFPT Γ-point phonons, permittivity and Born charges with their ground state (8 atoms, 5×5×5 k-mesh, further k-points of its own for the field's response): 32 s on 16 vCPUs (AMD EPYC).", "pydefect, finite-size charge corrections, 24 runs: 2 to 3 s each on 4 vCPUs, summing to 49 s.", "Its runs, timed or not, include those on the perfect crystal, and the semilocal search for the defect's structures."]}}